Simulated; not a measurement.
{"guest": "Cl", "face": "RhAl(110)", "about": "Cl on the face and between the atoms under it. That bears on whether it gathers at the face of a growing film of RhAl, or is buried in it. The face was cut from the crystal with a = 2.99 Å, with Al and Rh outermost.", "coverage": "1 Cl atom in the cell, or 1.3 on each nm²", "method": "Plane-wave PAW DFT in VASP 6.6.1, with its usual datasets at 450 eV. rev-vdW-DF2 made the structures, from the proposals of the learned potential PET-MAD. RPBE, BEEF-vdW and r²SCAN+rVV10 are single points on those, with all lengths scaled to each one's own lattice. The face is an ideal one, in a small cell with no other defect, and energies are electronic unless they say otherwise. The slab is Al36Rh36, 10.7 Å thick with its lowest 24 atoms held, in a cell of 0.76 nm² by 24.1 Å. Its k-mesh is 3×3 for structures and 4×4 shifted for energies, which are extrapolated from a Gaussian smearing of 0.2 eV, and have a dipole correction. The slab's runs have no spin, and each state was tested for a magnet from one start in rev-vdW-DF2. Against rev-vdW-DF2's, lengths are +1.1% in RPBE, +0.7% in BEEF-vdW, -0.5% in r²SCAN+rVV10. A depth is measured from the surface that a ball of radius 4 Å traces as it rolls over the film's nuclei. An atom is on the face where that is negative, shallow down to 2.15 Å, and deep from there to 4.3 Å.", "search": "PET-MAD relaxed 117 starts of the atom, on the face and under it, and found 9 minima that leave the other atoms on their sites. DFT relaxed the lowest few of each zone, and also started in up to three shallow holes where PET-MAD has no minimum. A zone's state is the lowest that ended there. Any structure in which whole planes of the film had slid was set aside, even if lower, since these values are for the unfaulted film. PET-MAD then tried 5 bands between near minima, and 48 pushes of the atom. A top is the highest saddle that DFT converged on the lowest route that was found between two states, and was followed down on both sides. A route may begin at any site on the face whose depth is less than −0.8 Å, since moves along the face are taken to be easier. A lower state or route may exist, and a hop this near the face needn't have the bulk's barrier. Last, as a test, each buried state with a film atom over 0.6 Å off its clean site was shaken at random, by about 0.08 Å an atom, and relaxed again. One such shake can miss an unstable state.", "known_errors": ["Our check against measurements, mostly quoted ones, had only lone atoms in pure metals, with no halogen and only two on a lattice site. It added the interstitials' zero-point energies. For the deepest H's energy against the enthalpy of solution in the bulk, in 14 cases (H), rev-vdW-DF2 was off by a mean 0.11 eV (24% of their mean size), and by 21% in the changes between them, which met our mark. The first figure is 42% in RPBE, 52% in BEEF-vdW and 23% in r²SCAN+rVV10. For the face's state against the deepest, beside the enthalpy of segregation, in 15 cases (C, S, Si and H), rev-vdW-DF2 was off by a mean 0.29 eV (23% of their mean size), and by 56% in the changes between them, which missed our mark. The first figure is 25% in RPBE, 25% in BEEF-vdW and 30% in r²SCAN+rVV10. Those on a lattice site were off by 0.70 eV (50%) and 0.75 eV (79%), against measurements that we had marked beforehand as weak.", "For the barriers against measured ones, most of which are of diffusion in the bulk and were set beside the inner hop's, in 15 cases (C, H, N and O), rev-vdW-DF2 was off by a mean 0.24 eV (18% of their mean size), and by 34% in the changes between them, which missed our mark. The first figure is 17% in RPBE, 19% in BEEF-vdW and 19% in r²SCAN+rVV10.", "In random samples, the differences between a case's states and tops moved by a mean 0.01 eV (1% of their mean size) and at most 0.10 eV, in 174 cases, with two more k-points each way in rev-vdW-DF2. Lone atoms' formation energies then moved by a mean 0.01 eV (1% of their mean size) and at most 0.14 eV, in 171 cases. The Bader charges' grid wasn't tested.", "Our DFT code, a second code with its own datasets, differed on the energies between states and tops by a mean 0.02 eV (1% of their mean size) and at most 0.14 eV, in 122 cases, and in r²SCAN+rVV10 by a mean 0.02 eV (1% of their mean size) and at most 0.15 eV, in 122 cases. It didn't repeat the formation energies.", "On lattice sites, a larger slab moved those differences in rev-vdW-DF2 by a mean 0.11 eV (13% of their mean size) and at most 0.53 eV, in 18 cases, and the formation energies by a mean 0.09 eV (5% of their mean size) and at most 0.59 eV, in 20 cases.", "Between the atoms, a larger slab moved those differences in rev-vdW-DF2 by a mean 0.08 eV (4% of their mean size) and at most 0.37 eV, in 9 cases, and the formation energies by a mean 0.05 eV (4% of their mean size) and at most 0.20 eV, in 9 cases.", "With three times the starts, on the same potential, 1 of 119 states and 1 of 15 tops were new or over 0.05 eV lower."], "states": {"on the face": {"formation_energy_eV": {"from": "HCl less ½ H2, in the gas", "rev-vdW-DF2": -1.22, "RPBE": -0.79, "BEEF-vdW": -1.08, "r²SCAN+rVV10": -1.32, "range": "0.53 eV, 48% of their mean size", "signs": "agree"}, "in_rev-vdW-DF2": {"depth_Å": -2.24, "height_over_the_clean_face's_outermost_atoms_Å": 1.85, "nearest_neighbours_Å": {"Al": [2.34], "Rh": [2.62, 2.62]}, "bader_charge_e": -0.64, "largest_move_of_a_film_atom_Å": 0.1, "strain_energy_of_the_film_without_its_guests_on_the_structures_mesh_eV": 0.13, "wavenumbers_cm-1": "78 117 218", "it_and_its_neighbours_Å": "Cl 0.00 0.00 1.85; Al -1.38 -0.49 0.03; Rh 1.25 -1.09 -0.17; Rh 0.29 1.65 -0.17"}}, "shallow": "No minimum was found that leaves the other atoms on their sites. DFT's starts there ended 2 on the face. The lowest structure at that depth, with one of the film's atoms moved by over 1.5 Å, lies +7.11 eV from the state on the face, in rev-vdW-DF2 on the structures' mesh.", "deep": {"formation_energy_eV": {"from": "HCl less ½ H2, in the gas", "rev-vdW-DF2": 6.84, "RPBE": 7.38, "BEEF-vdW": 7.13, "r²SCAN+rVV10": 7.65, "range": "0.81 eV, 11% of their mean size", "signs": "agree"}, "energy_over_that_on_the_face_eV": {"rev-vdW-DF2": 8.06, "RPBE": 8.16, "BEEF-vdW": 8.2, "r²SCAN+rVV10": 8.97, "range": "0.91 eV, 11% of their mean size", "signs": "agree"}, "in_rev-vdW-DF2": {"depth_Å": 2.79, "height_over_the_clean_face's_outermost_atoms_Å": -2.88, "nearest_neighbours_Å": {"Al": [2.17, 2.19], "Rh": [2.2, 2.28, 2.53]}, "bader_charge_e": -0.93, "largest_move_of_a_film_atom_Å": 0.81, "strain_energy_of_the_film_without_its_guests_on_the_structures_mesh_eV": 4.55, "wavenumbers_cm-1": "241 347 363", "it_and_its_neighbours_Å": "Cl 0.00 0.00 -2.88; Al 1.67 -0.14 -1.50; Al -0.90 -1.07 -4.57; Rh -1.68 0.59 -1.59; Rh 0.87 1.33 -4.52; Rh -0.29 -2.39 -2.09"}}}, "barriers": {"rates": "By transition-state theory for one atom, at kT/h over the highest in free energy of the top and the two states, with no tunnelling or count of equivalent paths. Only that atom vibrates, harmonically and as in rev-vdW-DF2, with modes under 50 cm⁻¹ raised to that. At a top it has the two modes across its own motion.", "°C": [200, 300, 400], "from the face to the deep state": {"route": "PET-MAD's route has 2 saddles, of which DFT tried the highest 2. DFT tried the tops of 2 routes.", "inward": {"barrier_eV": {"rev-vdW-DF2": 8.09, "RPBE": 8.18, "BEEF-vdW": 8.21, "r²SCAN+rVV10": 9.0, "range": "0.91 eV, 11% of their mean size"}, "rev-vdW-DF2_zero_point_change_to_the_top_eV": 0.01, "rev-vdW-DF2_prefactor_at_300_°C_per_s": "9.2e+11", "log10_rate_constant_per_s": {"rev-vdW-DF2": [-74.3, -59.2, -48.7], "RPBE": [-75.2, -60.0, -49.3], "BEEF-vdW": [-75.6, -60.3, -49.6], "r²SCAN+rVV10": [-84.0, -67.2, -55.5], "range": [9.7, 8.0, 6.8]}}, "outward": {"no_single_barrier_or_rate": "In rev-vdW-DF2 on the structures' mesh, the route passes a minimum 0.98 eV under this state, at a depth of 2.1 Å, from which it has to climb 0.62 eV. That minimum would hold the atom, and the top's height wouldn't give the time that this way takes.", "top_over_this_state_eV": {"rev-vdW-DF2": 0.03, "RPBE": 0.02, "BEEF-vdW": 0.01, "r²SCAN+rVV10": 0.03, "range": "0.02 eV, of values near zero"}}, "top_in_rev-vdW-DF2": {"depth_Å": 2.75, "height_over_the_clean_face's_outermost_atoms_Å": -2.8, "nearest_neighbours_Å": {"Al": [2.17, 2.21], "Rh": [2.2, 2.32, 2.61]}, "bader_charge_e": -0.96, "largest_move_of_a_film_atom_Å": 1.09, "strain_energy_of_the_film_without_its_guests_on_the_structures_mesh_eV": 4.67, "wavenumbers_cm-1": "224 343", "it_and_its_neighbours_Å": "Cl 0.00 0.00 -2.80; Al -1.84 0.34 -1.69; Rh 1.52 -0.49 -1.29; Al 0.61 1.20 -4.55; Rh -1.07 -1.19 -4.49; Rh 0.02 2.52 -2.12"}, "minima_on_its_two_sides_in_rev-vdW-DF2": {"outer": {"is": "with one of the film's atoms moved by over 1.5 Å", "depth_Å": 2.15, "eV_against_the_top_on_the_structures_mesh": -0.99}, "inner": {"is": "deep", "depth_Å": 2.81, "eV_against_the_top_on_the_structures_mesh": -0.02}}}}, "run_times": ["rev-vdW-DF2 single points on a crystal at several volumes in VASP (2 atoms): 419 s on 16 vCPUs (AMD EPYC).", "RPBE single points on a crystal at several volumes in VASP (2 atoms): 27 s on 16 vCPUs (AMD EPYC).", "BEEF-vdW single points on a crystal at several volumes in VASP (2 atoms): 402 s on 16 vCPUs (AMD EPYC).", "r²SCAN+rVV10 single points on a crystal at several volumes in VASP (2 atoms): 111 s on 16 vCPUs (AMD EPYC).", "a search with the learned potential PET-MAD, 5 runs (72 to 73 atoms): 25 to 1,749 s each on 16 vCPUs (AMD EPYC, Intel Xeon).", "rev-vdW-DF2 relaxation of a slab in VASP, with the learned potential PET-MAD choosing the steps, 12 runs (72 to 73 atoms): 777 to 5,967 s each on 16 vCPUs (AMD EPYC, Intel Xeon).", "rev-vdW-DF2 single point on a slab in VASP, with Bader's charges by critic2, 6 runs (72 to 73 atoms): 408 to 881 s each on 16 vCPUs (AMD EPYC, Intel Xeon).", "RPBE, BEEF-vdW and r²SCAN+rVV10 single points on a slab in VASP, 4 runs (72 to 73 atoms): 3,312 to 4,544 s each on 16 vCPUs (AMD EPYC, Intel Xeon).", "rev-vdW-DF2 test for spin in VASP (72 atoms): 9,857 s on 16 vCPUs (AMD EPYC).", "rev-vdW-DF2 test for spin, force constants of a guest, and single point without it in VASP, 4 runs (73 atoms): 3,055 to 11,586 s each on 16 vCPUs (AMD EPYC, Intel Xeon).", "rev-vdW-DF2 search for a saddle in VASP, with the learned potential PET-MAD choosing the steps, 3 runs (73 atoms): 1,257 to 2,422 s each on 16 vCPUs (AMD EPYC).", "rev-vdW-DF2 relaxations from a saddle's two sides in VASP, with the learned potential PET-MAD choosing the steps (73 atoms): 3,297 s on 16 vCPUs (AMD EPYC).", "rev-vdW-DF2 relaxation of a molecule, and its single points in four functionals, in VASP, 2 runs (2 atoms): 132 to 182 s each on 16 vCPUs (AMD EPYC)."]}